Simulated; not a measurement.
{"formula": "Pd5AgSb", "space_group": "P4/mmm", "property": "optical response and colour of a metal", "method": {"name": "r²SCAN", "program": "dft", "known_error": "In our tests on 21 metals, its reflectance near 633 nm missed the measured one by 4 percentage points in the median, but by 19 to 28 in copper, TiN and AuAl₂, and in an earlier test by 38 in VN."}, "notes": ["The spectrum is that of independent particles, without local fields or spin–orbit coupling. The free electrons' damping isn't calculated, but taken as 0.1 eV. The transitions between bands are smeared by 0.1 eV, and their lifetimes, which would smooth peaks and dips, are left out.", "A reflectance is a flat surface's at normal incidence, and the colour is that of its mirror reflection in daylight. They and ε are means over polarisations. The film is free-standing and has that mean ε, and the sunlight is AM1.5G. The sphere is far smaller than the wavelength, and a value for a range is a mean over photon energy.", "The lowest plasmon is taken as the first energy at which ε₁ rises through zero with an ε₂ under 2, or under 5 if that zero is sharp."], "values": {"unscreened_plasma_energy_of_free_electrons_eV": 5.62, "least_unscreened_plasma_energy_over_polarisations_eV": 5.32, "polarisation_of_plasmon_and_onset": "along c", "lowest_plasmon_eV": null, "interband_onset_eV": null, "reflectance_percent": {"450 nm": 56, "550 nm": 56, "633 nm": 59, "650 nm": 60}, "permittivity_at_633_nm": {"ε1": -6.2, "ε2": 17}, "interband_ε2": {"0.5 eV": 45, "0.75 eV": 31, "1 eV": 32, "1.25 eV": 24, "1.5 eV": 21, "2 eV": 16, "3 eV": 10, "5 eV": 4.5}, "plasmonic_quality_−ε1/ε2_at_633_nm": 0.36, "colour_CIELAB": {"L*": 80, "a*": 2, "b*": 1, "C*": 2}, "sunlight_absorbed_by_an_opaque_piece_percent": 36, "daylight_through_a_10_nm_film_percent": 27, "width_of_hyperbolic_range_eV": 0.0, "absorption_of_a_small_sphere_in_water_um2_per_um3": {"400 to 700 nm": 19, "700 to 1350 nm": 5.5}, "mean_interband_ε2_from_800_to_2500_nm": 29}, "structure": {"cell": {"a": 4.028, "c": 7.342}, "sites": [["Pd", "1a", 0, 0, 0], ["Pd", "4i", 0, 0.5, 0.2697], ["Ag", "1c", 0.5, 0.5, 0], ["Sb", "1b", 0, 0, 0.5]], "relaxed_in": "r²SCAN", "starting_structure": "a calculated one from the Alexandria database"}, "ground_state": {"method": "r²SCAN", "program": "dft", "energy_above_hull_meV_per_atom": 45, "magnetic_order": "none"}, "notes_on_the_results": {"notes": ["The free electrons' plasma energy is 5.62 eV (5.3 across c and 6.2 along c). The plasmon is given for light polarised along c, where the crystal conducts best. That polarisation's ε₁ first rises through zero at 8.33 eV, but with an ε₂ of 2.5 that is too damped to count as a plasmon. With such a loss a zero counts only if its width is under a fifth of its energy, and this one's width is 6.12 eV. That polarisation has no plasmon up to 24 eV.", "For light polarised along c, the ε₂ of the transitions between bands is already over 1 at 0.3 eV, the lowest energy that is looked at, so no onset is given.", "At 633 nm, depending on the polarisation, it reflects 58% across c and 62% along c, a contrast of 4 points.", "The absorption of a small sphere of it in water has no strong, clear peak between 0.5 and 5 eV, but rises to 91 μm² per μm³ by 5 eV. The sphere's plasmon needs ε₁ near −3.5 and a small ε₂.", "From 6.66 eV to 8 eV, the highest that is looked at, ε₁ is negative for one polarisation and positive for another. But to count as hyperbolic it has to be larger in size than ε₂ in both, and no such range is 0.05 eV wide. Within that stretch it comes nearest at 7.96 eV, where ε is 0.62 + 2.6i across c and −0.21 + 2.9i along c."]}, "run_times": {"this_property": ["r²SCAN single point with independent-particle optics (7 atoms, 486 k-points, 124 bands, k·p interpolation between the k-points): 77 s on 4 vCPUs (AMD EPYC)."]}}